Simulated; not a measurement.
{"formula": "Sr2CaIn2As4", "space_group": "C2/m", "property": "Seebeck coefficient against doping and temperature", "of": {"carriers": "holes"}, "method": {"name": "Boltzmann equation at a constant relaxation time, on r²SCAN's bands with spin–orbit coupling and without rVV10", "program": "The DFT code and BoltzTraP2 26.3.1", "known_error": "In our tests on 18 doped crystals with gaps under 1 eV in r²SCAN, it missed 76 measured coefficients by 24 μV/K in the median, and nine in ten by under 100."}, "notes": ["BoltzTraP2 interpolated the bands from 447 k-points that symmetry leaves distinct, and misses further points near the edges by about 1 meV.", "The undoped values hang on the gap, and the coefficient above all on the assumption that electrons and holes have the same relaxation time. At 300 K they hold only for a perfect crystal, since a real one's defects can outnumber so few carriers.", "Each mass is that of one parabolic band with as many holes and the same conductivity or Seebeck coefficient. Those are of the holes alone, and count the undoped crystal's own among them.", "The values without an axis are for grains of all orientations side by side. In so low a symmetry the axes are the conductivity's principal ones, which are found anew at each doping and temperature.", "While one sign of carrier conducts, the coefficient depends on how the relaxation time changes with energy, and not on its length. The second set of values has scattering in proportion to the density of states, which in doped crystals missed measurements by more, nearly always falling short, and sometimes had the wrong sign.", "Doping only moves the Fermi level in the static crystal's bands, which is crude at 10²¹ per cm³. Phonon drag and polarons are left out, and whether the crystal can be so doped or so heated isn't calculated."], "caution": "Some of these results are doubtful; see the notes after them.", "values": {"net_doping_per_cm3": [1e+18, 1e+19, 1e+20, 1e+21], "seebeck_coefficient_microvolt_per_K": {"300 K": [499, 302, 121, 40], "600 K": [248, 381, 199, 73], "900 K": [-75, 208, 250, 100]}, "seebeck_coefficient_with_scattering_by_density_of_states_microvolt_per_K": {"300 K": [459, 266, 95, -6], "600 K": [-10, 324, 148, 7], "900 K": [-189, 32, 180, 30]}, "seebeck_coefficient_by_axis_microvolt_per_K": {"best conducting": {"300 K": [502, 305, 123, 38], "600 K": [451, 387, 199, 70], "900 K": [-364, 361, 251, 96]}, "second": {"300 K": [495, 298, 112, 66], "600 K": [-290, 364, 173, 111], "900 K": [225, -165, 212, 139]}, "third": {"300 K": [489, 294, 127, 8], "600 K": [423, 378, 244, 24], "900 K": [200, 310, 293, 50]}}, "conductivity_over_relaxation_time_1e18_per_ohm_m_s": {"300 K": [0.048, 0.47, 4.6, 38], "600 K": [0.076, 0.45, 4.4, 35], "900 K": [0.55, 0.64, 4.1, 32]}, "conductivity_over_relaxation_time_by_axis_1e18_per_ohm_m_s": {"best conducting": {"300 K": [0.095, 0.95, 9.5, 76], "600 K": [0.13, 0.92, 9.1, 71], "900 K": [0.84, 1.1, 8.3, 64]}, "second": {"300 K": [0.034, 0.34, 3.2, 23], "600 K": [0.06, 0.29, 2.7, 22], "900 K": [0.64, 0.53, 2.2, 21]}, "third": {"300 K": [0.014, 0.14, 1.2, 14], "600 K": [0.041, 0.15, 1.4, 12], "900 K": [0.19, 0.31, 1.7, 11]}}, "undoped_seebeck_coefficient_microvolt_per_K": {"300 K": -288, "600 K": -152, "900 K": -112}, "undoped_seebeck_coefficient_with_scattering_by_density_of_states_microvolt_per_K": {"300 K": -623, "600 K": -314, "900 K": -207}, "undoped_seebeck_coefficient_by_axis_microvolt_per_K": {"best conducting": {"300 K": -810, "600 K": -486, "900 K": -373}, "second": {"300 K": 171, "600 K": 173, "900 K": 190}, "third": {"300 K": 482, "600 K": 258, "900 K": 178}}, "undoped_conductivity_over_relaxation_time_1e18_per_ohm_m_s": {"300 K": 0.00029, "600 K": 0.07, "900 K": 0.57}, "undoped_conductivity_over_relaxation_time_by_axis_1e18_per_ohm_m_s": {"best conducting": {"300 K": 0.00044, "600 K": 0.11, "900 K": 0.91}, "second": {"300 K": 0.00033, "600 K": 0.079, "900 K": 0.62}, "third": {"300 K": 0.00011, "600 K": 0.024, "900 K": 0.18}}, "undoped_carriers_of_each_sign_per_cm3": {"300 K": 2000000000000000.0, "600 K": 5.3e+17, "900 K": 4.8e+18}, "fermi_level_below_the_valence_band_top_eV": {"300 K": [-0.09, -0.02, 0.06, 0.3], "600 K": [-0.22, -0.11, 0.03, 0.28], "900 K": [-0.26, -0.2, -0.02, 0.26]}, "conductivity_mass_in_electron_masses": {"300 K": [0.59, 0.59, 0.61, 0.75], "600 K": [0.62, 0.63, 0.64, 0.8], "900 K": [0.68, 0.68, 0.7, 0.88]}, "seebeck_mass_in_electron_masses": {"300 K": [1.0, 1.0, 0.98, 1.4], "600 K": [1.0, 1.0, 1.0, 1.3], "900 K": [1.1, 1.1, 1.1, 1.2]}, "highest_power_factor_over_relaxation_time_1e10_W_per_m_K2_s": {"300 K": 7.0, "600 K": 20, "900 K": 35}, "doping_at_that_power_factor_per_cm3": {"300 K": 7e+19, "600 K": 5e+20, "900 K": 5e+20}, "seebeck_coefficient_at_that_power_factor_microvolt_per_K": {"300 K": 148, "600 K": 99, "900 K": 140}, "with_a_coefficient_of_at_least_100_microvolt_per_K": {"highest_power_factor_over_relaxation_time_1e10_W_per_m_K2_s": {"600 K": 20}, "doping_at_that_power_factor_per_cm3": {"600 K": 5e+20}, "seebeck_coefficient_at_that_power_factor_microvolt_per_K": {"600 K": 101}}, "gap_of_these_bands_eV": 0.47}, "structure": {"cell": {"a": 16.069, "b": 4.22, "c": 7.514, "beta": 108.08}, "sites": [["Sr", "4i", 0.1218, 0, 0.5473], ["Ca", "2a", 0, 0, 0], ["In", "4i", 0.3331, 0, 0.0019], ["As", "4i", 0.2174, 0, 0.2253], ["As", "4i", 0.4797, 0, 0.2697]], "relaxed_in": "r²SCAN+rVV10", "starting_structure": "a calculated one from the Alexandria database"}, "ground_state": {"method": "r²SCAN+rVV10", "program": "dft", "energy_above_hull_meV_per_atom": 60, "magnetic_order": "none"}, "notes_on_the_results": {"notes": ["The undoped crystal's own electrons and holes change the coefficient by 10 μV/K or more up to 10¹⁸ per cm³ at 600 K and up to 10¹⁹ at 900 K, and the second set's often at heavier doping and lower temperature too. Those values, of which some even have their sign reversed, hang on the gap, and on giving electrons and holes the same relaxation time. r²SCAN usually makes a gap too narrow. HSE06 gives these bands a gap of 0.73 eV.", "The bands have a gap of 0.47 eV, against a gap of 0.47 eV without spin–orbit coupling.", "Within 0.3 eV of their top, the valence bands have maxima at a point near k = (1, 0.1, 0) (2 valleys) and at the zone-boundary point k = (1, 0, −0.5) (one valley, 0.19 eV lower). Here k is in the reciprocal axes of the conventional cell. Valleys with a barrier of under 15 meV between them count as one.", "The highest power factor is sought among the dopings of 10¹⁷ to 10²¹ per cm³ that give the coefficient the carriers' own sign, and leave the Fermi level within 0.5 eV of the gap. At 600 K its coefficient is under 100 μV/K in size, so the carriers' own conduction of heat would leave a poor thermoelectric.", "The remaining notes are on the crystal's structure and ground state.", "In r²SCAN+rVV10, a gap as narrow as this crystal's is often half the real one, or less."]}, "run_times": {"this_property": ["r²SCAN single point, 2 runs (9 atoms): 10 s (36 k-points) and 23 s (160 k-points) on 4 vCPUs (AMD EPYC).", "r²SCAN single point with band energies (9 atoms, 96 k-points, bands at 178 k-points): 14 s on 16 vCPUs (AMD EPYC).", "r²SCAN single point with band energies, 2 runs (9 atoms, 96 k-points): 20 s (bands at 15 k-points) and 24 s (bands at 42 k-points) on 4 vCPUs (AMD EPYC).", "r²SCAN+SOC single point with band energies, 3 runs (9 atoms, 80 k-points): from 31 s (bands at 50 k-points) to 2.0 min (bands at 261 k-points) on 16 vCPUs (Intel Xeon), summing to 4.0 min.", "BoltzTraP2, band interpolation and Boltzmann transport (9 atoms, 7 bands, 447 irreducible k-points): 6 s on 4 vCPUs (AMD EPYC).", "BoltzTraP2, band interpolation and search for valleys (9 atoms, 7 bands, 447 irreducible k-points): 4 s on 4 vCPUs (AMD EPYC).", "Together these used 73 vCPU-minutes."]}}